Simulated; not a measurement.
{"material": "amorphous SiO₂/largely crystalline HfO₂ with an oxide layer of 50% Sn and 50% Te", "family": "dipole layers between amorphous silica and largely crystalline hafnia", "design": {"dopant": "Sn", "codopant": "Te", "share": 50}, "added_cations_1e14_per_cm2": {"Sn": 3.63, "Te": 3.63}, "method": "Learned potentials made this structure. NEP89 quenched the two films, and PET-MAD relaxed them, and then, with every mass set to 25 u, melted the middle of the stack at 5000 K, held it at 3200 K for 4.5 ps, cooled it to 1400 K in 9 ps and then to 100 K, and relaxed it. r²SCAN at 500 eV (PAW, Γ point, dipole correction) then relaxed it for up to 12 steps, towards 0.12 eV/Å. Atoms tagged 0 stayed where the potentials put them, and those tagged 2 moved as one body. The undoped stacks' and crystalline oxides' values were calculated beforehand in the DFT code, with the same PAW files. A threshold shift is the vacuum step of a blank, which is the same stack with a layer of HfO₂, less this stack's.", "check_against_measurements": "This method missed its check: for six elements, differences between mean shifts were 0.32 V off, where 0.25 was allowed and predicting no change gives 0.44. That supports a large change's direction, and not its size. The other quantities are unchecked. No measured shift was compared for Sn. No measured shift was compared for Te.", "limits": "There is no silicon channel, gate metal or fixed charge, and the layer was put at the interface by hand. The potentials have no explicit long-range electrostatics. PET-MAD's energies favour large dipoles more than r²SCAN's do, so it probably exaggerates differences between layers. The slab's free faces can set its gap. The melt's height is fixed by an assumed volume for each oxide, which the added thickness mostly repeats.", "note": "This is one small glass. Its step scatters from glass to glass by 0.6 to 1.2 V, depending on the layer, so only the mean of many is a prediction. A state's shares are as the DFT code divides it among the atoms, and another division would give other shares.", "zero_of_the_shifts": "The blank only adds HfO₂ to HfO₂, which should shift nothing, yet its vacuum step lies 0.26 ± 0.05 V from that of the stack with no layer, for an unknown cause. So the zero of these shifts is unsure by about that much, and those from the blank were mostly more negative than the measured ones.", "threshold_shift_of_all_cells_V": {"mean": -0.39, "standard_error": 0.078, "cells": 126, "mean_from_the_stack_with_no_layer": -0.134}, "r2SCAN": {"vacuum_step_hafnia_less_silica_eV": -1.462, "slab_gap_eV": 2.784, "highest_filled_state_shares": {"O": 0.96, "Si": 0.03, "Hf": 0.0, "Sn": 0.0, "Te": 0.01}, "lowest_empty_state_shares": {"O": 0.55, "Si": 0.01, "Hf": 0.05, "Sn": 0.32, "Te": 0.06}, "threshold_shift_V": 0.714, "largest_force_left_eV_per_angstrom": 0.358, "dopants": {"Sn": {"effective_coordination_number": 4.74, "oxygen_bond_angstrom": 2.013, "share_of_its_oxygens_on_Si": 0.35, "share_of_its_oxygens_on_Hf": 0.41}, "Te": {"effective_coordination_number": 3.28, "oxygen_bond_angstrom": 1.928, "share_of_its_oxygens_on_Si": 0.46, "share_of_its_oxygens_on_Hf": 0.23}}, "Si_O_Si_bridges": 38, "oxygens_on_one_Si": 21, "O_O_bonds": 0}, "structure_from_the_learned_potentials": {"cell_angstrom": [10.5, 10.5, 30.0], "elements": "O Si Si O Si Si O O O O O O O O Si Si O Si O O Si O Si O O O O O O O O O Si Si Si Si O Si O O O O O O O O O Si Si Si O O Si O Si Si Si O O Si O Si O O O O O O O O Si O O O O Hf O Hf Hf O O Hf O O Hf O O O O O O O O O Hf O O O O Hf Hf O Hf Hf Hf O O Hf O Hf O O Hf Hf Hf O Hf O Hf Hf O Hf O O O O O O O O O O O O Hf O O Hf O O Hf Hf O O O O Sn Te O O O O Sn Te O O Te O O Sn O O O O O O Te Sn", "tags": "001111010100100111101010100001111000001110011111100001000101111000001001212112212111211222221112121212211222212222211212111111122121111222211212111111111111111111111111", "positions_angstrom": [[3.792, 8.636, 7.836], [7.759, 6.128, 6.103], [9.5, 2.903, 9.519], [9.764, 9.75, 9.686], [0.359, 8.61, 9.203], [3.173, 9.073, 10.641], [2.529, 9.743, 5.907], [4.161, 5.155, 10.053], [0.84, 8.974, 7.71], [10.075, 7.239, 9.102], [9.82, 1.981, 8.238], [0.315, 0.647, 6.218], [1.727, 8.474, 10.155], [5.934, 2.507, 5.812], [5.158, 8.145, 8.577], [8.57, 0.014, 10.476], [7.521, 2.335, 12.714], [3.152, 1.282, 9.197], [4.057, 9.793, 14.504], [5.305, 6.587, 8.195], [1.762, 1.496, 14.342], [7.894, 6.068, 7.714], [2.55, 5.42, 13.912], [7.062, 10.428, 5.767], [6.018, 2.245, 10.459], [6.581, 5.103, 5.655], [7.075, 1.338, 7.965], [5.059, 8.904, 5.53], [7.426, 7.683, 5.694], [4.594, 8.398, 10.112], [2.242, 4.61, 12.52], [6.999, 10.443, 9.994], [6.086, 2.038, 12.078], [0.003, 4.905, 6.242], [1.467, 10.311, 6.992], [2.9, 5.617, 6.036], [6.392, 8.9, 7.835], [5.436, 4.038, 6.12], [5.357, 0.618, 12.43], [2.753, 6.97, 13.68], [8.875, 1.653, 10.534], [0.161, 3.307, 6.089], [8.515, 2.015, 5.916], [5.053, 3.31, 12.502], [2.547, 2.439, 15.393], [8.627, 4.151, 9.108], [2.734, 2.645, 9.946], [9.926, 7.021, 16.291], [6.129, 1.17, 9.233], [7.073, 1.446, 6.346], [10.377, 5.223, 7.841], [4.625, 1.343, 8.544], [3.629, 8.592, 6.2], [8.466, 6.124, 10.44], [6.535, 8.962, 6.196], [9.963, 1.967, 6.618], [4.356, 5.309, 8.46], [9.125, 4.696, 12.836], [9.2, 5.596, 5.521], [3.982, 0.046, 13.066], [3.193, 0.14, 10.306], [9.388, 9.106, 13.152], [10.485, 3.376, 10.751], [1.372, 5.433, 5.568], [4.016, 4.548, 5.449], [2.956, 5.472, 7.661], [5.168, 4.098, 7.735], [2.117, 0.875, 8.065], [7.468, 0.127, 16.858], [3.246, 7.139, 5.628], [9.157, 5.873, 8.694], [8.692, 10.052, 12.013], [4.199, 7.333, 24.551], [4.489, 5.882, 19.734], [0.701, 10.148, 24.506], [5.882, 9.52, 20.215], [4.12, 8.684, 20.843], [0.701, 3.528, 23.016], [4.201, 8.779, 23.029], [1.974, 1.228, 19.466], [5.953, 4.943, 22.535], [2.757, 4.79, 20.406], [7.184, 5.498, 18.601], [7.658, 8.851, 20.9], [4.2, 3.527, 23.018], [9.53, 4.11, 18.835], [5.138, 3.742, 16.498], [5.953, 10.192, 22.545], [0.7, 4.893, 24.491], [7.698, 10.147, 24.506], [7.703, 4.894, 24.491], [2.451, 4.941, 22.535], [9.593, 9.312, 18.675], [2.872, 1.246, 13.101], [2.595, 10.174, 20.386], [7.698, 2.089, 24.547], [0.607, 3.24, 17.032], [7.698, 7.334, 24.55], [7.836, 3.033, 16.225], [5.95, 6.189, 24.121], [1.916, 8.694, 14.37], [4.198, 2.087, 24.549], [0.701, 8.781, 23.032], [0.728, 2.685, 19.142], [9.501, 2.781, 12.407], [2.451, 2.413, 22.734], [9.451, 7.666, 22.74], [7.7, 8.78, 23.03], [9.449, 10.193, 22.55], [5.887, 2.194, 20.504], [5.95, 7.666, 22.738], [2.45, 10.194, 22.547], [9.45, 6.188, 24.121], [9.449, 0.946, 24.13], [2.45, 6.189, 24.121], [2.205, 8.915, 18.858], [8.438, 5.12, 20.095], [0.7, 2.089, 24.546], [9.144, 10.308, 20.363], [5.95, 0.942, 24.128], [4.805, 0.511, 17.03], [2.544, 4.052, 16.512], [3.83, 5.819, 17.253], [3.39, 8.4, 16.554], [0.99, 3.749, 20.812], [0.488, 7.817, 15.377], [7.167, 0.66, 20.022], [9.449, 2.414, 22.736], [4.204, 10.145, 24.503], [5.311, 8.627, 18.408], [4.201, 4.893, 24.492], [4.273, 3.452, 20.912], [5.69, 2.074, 14.783], [7.499, 3.498, 20.918], [0.379, 7.767, 19.342], [9.451, 4.941, 22.534], [5.948, 2.414, 22.735], [7.699, 3.528, 23.017], [2.451, 7.667, 22.739], [4.564, 0.631, 20.291], [3.566, 7.443, 18.578], [2.45, 0.944, 24.129], [0.617, 9.256, 20.886], [0.7, 7.334, 24.55], [9.751, 1.496, 19.65], [3.903, 4.678, 14.56], [3.494, 3.811, 11.274], [9.681, 6.225, 11.843], [3.316, 9.23, 12.277], [0.483, 8.978, 12.964], [0.179, 6.667, 17.655], [1.539, 5.104, 15.138], [9.332, 4.103, 16.873], [9.196, 9.935, 16.476], [8.672, 8.098, 16.511], [1.441, 0.066, 14.998], [5.047, 9.26, 16.32], [0.399, 2.121, 13.637], [2.569, 3.853, 18.586], [6.298, 1.85, 16.814], [2.026, 6.543, 19.736], [5.925, 2.854, 18.602], [8.774, 7.558, 12.912], [9.189, 5.677, 15.736], [9.548, 6.7, 20.266], [8.836, 9.794, 14.517], [5.693, 3.941, 14.597], [5.363, 4.845, 18.266]]}, "structure_after_r2SCAN": {"cell_angstrom": [10.5, 10.5, 30.0], "elements": "O Si Si O Si Si O O O O O O O O Si Si O Si O O Si O Si O O O O O O O O O Si Si Si Si O Si O O O O O O O O O Si Si Si O O Si O Si Si Si O O Si O Si O O O O O O O O Si O O O O Hf O Hf Hf O O Hf O O Hf O O O O O O O O O Hf O O O O Hf Hf O Hf Hf Hf O O Hf O Hf O O Hf Hf Hf O Hf O Hf Hf O Hf O O O O O O O O O O O O Hf O O Hf O O Hf Hf O O O O Sn Te O O O O Sn Te O O Te O O Sn O O O O O O Te Sn", "tags": "001111010100100111101010100001111000001110011111100001000101111000001001212112212111211222221112121212211222212222211212111111122121111222211212111111111111111111111111", "positions_angstrom": [[3.792, 8.636, 7.836], [7.759, 6.128, 6.103], [9.516, 2.86, 9.552], [9.721, 9.725, 9.675], [0.354, 8.604, 9.204], [3.173, 9.079, 10.625], [2.529, 9.743, 5.907], [4.142, 5.164, 10.051], [0.84, 8.974, 7.71], [10.123, 7.195, 9.148], [9.82, 1.981, 8.238], [0.315, 0.647, 6.218], [1.713, 8.509, 10.143], [5.934, 2.507, 5.812], [5.158, 8.145, 8.577], [8.496, -0.022, 10.433], [7.321, 2.221, 12.784], [3.151, 1.288, 9.198], [3.706, 9.654, 14.593], [5.305, 6.587, 8.195], [1.437, 1.371, 14.382], [7.894, 6.068, 7.714], [2.277, 5.428, 13.862], [7.062, 10.428, 5.767], [5.941, 2.128, 10.51], [6.581, 5.103, 5.655], [7.075, 1.338, 7.965], [5.059, 8.904, 5.53], [7.426, 7.683, 5.694], [4.597, 8.404, 10.1], [2.041, 4.704, 12.4], [6.939, 10.37, 9.939], [5.881, 1.944, 12.131], [0.003, 4.905, 6.242], [1.467, 10.311, 6.992], [2.9, 5.617, 6.036], [6.392, 8.9, 7.835], [5.436, 4.038, 6.12], [5.118, 0.559, 12.552], [2.296, 7.013, 13.769], [8.735, 1.631, 10.488], [0.161, 3.307, 6.089], [8.515, 2.015, 5.916], [4.849, 3.234, 12.474], [2.136, 2.377, 15.46], [8.725, 4.197, 9.232], [2.71, 2.664, 9.903], [9.089, 6.836, 16.104], [6.109, 1.14, 9.23], [7.073, 1.446, 6.346], [10.377, 5.223, 7.841], [4.625, 1.343, 8.544], [3.629, 8.592, 6.2], [8.301, 6.277, 10.359], [6.535, 8.962, 6.196], [9.963, 1.967, 6.618], [4.356, 5.309, 8.46], [8.84, 4.664, 12.659], [9.2, 5.596, 5.521], [3.736, -0.079, 13.143], [3.199, 0.156, 10.315], [9.057, 9.054, 13.169], [10.483, 3.184, 10.83], [1.372, 5.433, 5.568], [4.016, 4.548, 5.449], [2.956, 5.472, 7.661], [5.168, 4.098, 7.735], [2.117, 0.875, 8.065], [6.823, 0.008, 16.691], [3.246, 7.139, 5.628], [9.157, 5.873, 8.694], [8.569, 10.035, 11.975], [3.144, 6.817, 24.47], [3.538, 5.517, 19.779], [-0.354, 9.631, 24.425], [4.907, 9.14, 20.248], [3.074, 8.214, 20.696], [-0.354, 3.011, 22.935], [3.146, 8.263, 22.948], [0.998, 0.81, 19.334], [4.898, 4.426, 22.453], [1.771, 4.397, 20.344], [6.348, 5.242, 18.814], [6.667, 8.398, 20.838], [3.145, 3.01, 22.937], [8.58, 3.667, 18.782], [4.756, 3.85, 16.455], [4.898, 9.676, 22.463], [-0.355, 4.377, 24.41], [6.643, 9.63, 24.424], [6.648, 4.378, 24.41], [1.396, 4.425, 22.454], [8.605, 8.871, 18.592], [2.574, 1.072, 13.206], [1.58, 9.79, 20.31], [6.643, 1.573, 24.466], [-0.229, 3.154, 16.888], [6.643, 6.818, 24.468], [7.2, 2.917, 16.255], [4.894, 5.673, 24.04], [1.431, 8.552, 14.714], [3.143, 1.571, 24.468], [-0.354, 8.265, 22.95], [-0.226, 2.296, 19.013], [9.284, 2.732, 12.397], [1.396, 1.896, 22.653], [8.396, 7.15, 22.658], [6.645, 8.264, 22.949], [8.394, 9.677, 22.468], [4.851, 1.808, 20.396], [4.894, 7.15, 22.657], [1.395, 9.677, 22.466], [8.394, 5.672, 24.04], [8.394, 0.429, 24.049], [1.395, 5.672, 24.04], [1.224, 8.531, 18.755], [7.638, 4.624, 20.202], [-0.355, 1.573, 24.464], [8.145, 9.883, 20.281], [4.895, 0.426, 24.047], [4.234, 0.272, 17.085], [1.658, 3.898, 16.548], [2.932, 5.514, 17.314], [2.718, 8.254, 16.55], [-0.036, 3.294, 20.72], [-0.118, 7.68, 15.653], [6.166, 0.254, 19.967], [8.394, 1.898, 22.654], [3.149, 9.629, 24.422], [4.482, 8.277, 18.428], [3.146, 4.376, 24.41], [3.235, 3.014, 20.844], [5.104, 2.056, 14.802], [6.501, 3.021, 20.854], [-0.581, 7.354, 19.262], [8.396, 4.425, 22.452], [4.893, 1.897, 22.654], [6.644, 3.012, 22.935], [1.396, 7.151, 22.658], [3.537, 0.219, 20.318], [2.684, 7.148, 18.638], [1.395, 0.428, 24.048], [-0.401, 8.801, 20.795], [-0.355, 6.817, 24.469], [8.834, 1.038, 19.562], [3.753, 4.871, 14.333], [3.36, 3.87, 11.255], [9.425, 6.258, 11.83], [3.273, 9.138, 12.24], [0.144, 8.84, 13.166], [-1.025, 6.171, 17.548], [1.166, 4.983, 14.957], [8.568, 4.178, 16.878], [8.521, 9.751, 16.445], [7.882, 7.952, 16.245], [1.069, -0.01, 15.118], [4.454, 9.022, 16.397], [0.116, 2.029, 13.653], [1.626, 3.454, 18.59], [5.628, 1.73, 16.76], [1.062, 6.133, 19.561], [4.927, 2.578, 18.538], [8.417, 7.522, 12.897], [8.47, 5.506, 15.395], [8.782, 6.199, 20.27], [8.417, 9.767, 14.485], [5.376, 3.923, 14.62], [4.564, 4.622, 18.319]]}, "run_times": ["melt and quench of 2 cells with the learned potential PET-MAD, 64 runs (168 atoms): 2,907 to 5,144 s each on 4 vCPUs (AMD EPYC).", "r²SCAN relaxation, 128 runs (168 atoms): 144 to 926 s each on 16 vCPUs (AMD EPYC, Intel Xeon).", "HSE06 single point, 4 runs (168 atoms): 432 to 620 s each on 16 vCPUs (AMD EPYC)."]}